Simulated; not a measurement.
{"formula": "BaCa2In6O12", "space_group": "P-6", "property": "elastic stiffness", "method": {"name": "r²SCAN, from the stresses under strains of about 1% with the atoms relaxed, at 0 K", "program": "dft", "known_error": "In our tests of r²SCAN on semiconductors and insulators without moments, the bulk modulus was typically 6% from the measured one (167 crystals), and the shear modulus 4%, mostly too high (57)."}, "notes": ["The constants are the independent ones, in Voigt's notation, with x along a and y in the plane of a and b.", "The first three moduli are a polycrystal's, as Hill's means of Reuss's and Voigt's bounds, and they give the sound speeds and the Debye temperature. The hydrostatic bulk modulus is a single crystal's, in the limit of zero pressure. The minimum conductivity is Cahill's estimate of what vibrations alone would carry in the same solid fully disordered, at high temperature, and isn't the crystal's.", "An elastically stable crystal can still have unstable vibrations.", "The remaining notes are on the crystal's structure and ground state.", "The gap in r²SCAN is typically 20 to 30% too narrow, by our tests."], "structure": {"cell": {"a": 9.907, "c": 3.249}, "sites": [["Ba", "1a", 0, 0, 0], ["Ca", "1c", "1/3", "2/3", 0], ["Ca", "1f", "2/3", "1/3", 0.5], ["In", "3j", 0.005, 0.353, 0], ["In", "3k", 0.3525, 0.3483, 0.5], ["O", "3j", 0.1126, 0.8019, 0], ["O", "3j", 0.5316, 0.3975, 0], ["O", "3k", 0.1304, 0.5285, 0.5], ["O", "3k", 0.2859, 0.1017, 0.5]], "relaxed_in": "r²SCAN", "starting_structure": "a calculated one from the Alexandria database"}, "values": {"bulk_modulus_GPa": 150, "shear_modulus_GPa": 66.8, "young_modulus_GPa": 174, "poisson_ratio": 0.31, "elastically_stable": true, "elastic_constants_GPa": {"C11": 233, "C12": 106, "C13": 94.3, "C33": 296, "C44": 59.5}, "density_g_per_cm3": 6.6, "hydrostatic_bulk_modulus_GPa": 149, "bulk_modulus_bounds_GPa": [149, 150], "shear_modulus_bounds_GPa": [65.9, 67.8], "universal_anisotropy_index": 0.15, "bulk_over_shear_modulus": 2.24, "young_moduli_along_x_y_z_GPa": [175, 175, 244], "linear_compressibilities_along_x_y_z_per_TPa": [2.44, 2.44, 1.82], "longitudinal_sound_speed_km_per_s": 6.01, "transverse_sound_speed_km_per_s": 3.18, "mean_sound_speed_km_per_s": 3.56, "debye_temperature_K": 448, "minimum_lattice_thermal_conductivity_W_per_m_K": 1.2}, "ground_state": {"method": "r²SCAN", "program": "dft", "energy_above_hull_meV_per_atom": 0, "magnetic_order": "none"}, "run_times": {"this_property": ["r²SCAN relaxation in a fixed cell for the elastic constants, 4 runs (21 atoms, 81 k-points, 4 steps): 15 to 38 s each on 16 vCPUs (AMD EPYC), summing to 1.7 min."]}}